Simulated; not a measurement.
{"formula": "Sr3Ag4Si2", "space_group": "C2/m", "property": "optical response and colour of a metal", "method": {"name": "r²SCAN", "program": "dft", "known_error": "In our tests on 21 metals, its reflectance near 633 nm missed the measured one by 4 percentage points in the median, but by 19 to 28 in copper, TiN and AuAl₂, and in an earlier test by 38 in VN."}, "notes": ["The spectrum is that of independent particles, without local fields or spin–orbit coupling. The free electrons' damping isn't calculated, but taken as 0.1 eV. The transitions between bands are smeared by 0.1 eV, and their lifetimes, which would smooth peaks and dips, are left out.", "A reflectance is a flat surface's at normal incidence, and the colour is that of its mirror reflection in daylight. They and ε are means over polarisations. The film is free-standing and has that mean ε, and the sunlight is AM1.5G. The sphere is far smaller than the wavelength, and a value for a range is a mean over photon energy.", "r²SCAN puts the filled d bands of Ag too high, so any transitions from them begin too low, in a true metal by some tenths of an eV.", "The lowest plasmon is taken as the first energy at which ε₁ rises through zero with an ε₂ under 2, or under 5 if that zero is sharp. The strongest peak of energy loss can lie far higher. Over 8 eV ε₁ often grazes zero, so the plasmon can be many eV wide, and another zero could have counted. Its energy hasn't been tested against measurement."], "structure": {"cell": {"a": 11.681, "b": 4.528, "c": 8.954, "beta": 101.43}, "sites": [["Sr", "2a", 0, 0, 0], ["Sr", "4i", 0.33, 0, 0.3391], ["Ag", "4i", 0.0565, 0, 0.3761], ["Ag", "4i", 0.286, 0, 0.9306], ["Si", "4i", 0.3996, 0, 0.7163]], "relaxed_in": "r²SCAN", "starting_structure": "a calculated one from the Alexandria database"}, "values": {"unscreened_plasma_energy_of_free_electrons_eV": 2.92, "least_unscreened_plasma_energy_over_polarisations_eV": 0.7, "polarisation_of_plasmon_and_onset": "in the direction in which the crystal conducts best", "lowest_plasmon_eV": 8.9, "interband_onset_eV": null, "reflectance_percent": {"450 nm": 53, "550 nm": 63, "633 nm": 63, "650 nm": 63}, "permittivity_at_633_nm": {"ε1": -8.3, "ε2": 17}, "interband_ε2": {"0.5 eV": 67, "0.75 eV": 28, "1 eV": 23, "1.25 eV": 16, "1.5 eV": 20, "2 eV": 16, "3 eV": 4.1, "5 eV": 4.4}, "plasmonic_quality_−ε1/ε2_at_633_nm": 0.48, "colour_CIELAB": {"L*": 83, "a*": -3, "b*": 9, "C*": 10}, "sunlight_absorbed_by_an_opaque_piece_percent": 41, "daylight_through_a_10_nm_film_percent": 35, "width_of_hyperbolic_range_eV": 0.25, "absorption_of_a_small_sphere_in_water_um2_per_um3": {"400 to 700 nm": 34, "700 to 1350 nm": 5.4}, "mean_interband_ε2_from_800_to_2500_nm": 27}, "ground_state": {"method": "r²SCAN", "program": "dft", "energy_above_hull_meV_per_atom": 70, "magnetic_order": "none"}, "notes_on_the_results": {"notes": ["The free electrons' plasma energy is 2.92 eV (3.6 along b, 3.5 at 28° from c and 0.7 at 39° from a). The plasmon is given for light polarised in the direction in which the crystal conducts best. That polarisation's ε₁ first rises through zero at 5.37 eV, but with an ε₂ of 3.7 that is too damped to count as a plasmon. With such a loss a zero counts only if its width is under a fifth of its energy, and this one's width is 4.52 eV. The lowest zero that is sharp, or has little loss, is the plasmon at 8.90 eV.", "Up to 8 eV, the mean ε₂ of the transitions between bands has local peaks of 23 at 1.7 eV and 5.4 at 4.3 eV. For light polarised in the direction in which the crystal conducts best, the ε₂ of the transitions between bands is already over 1 at 0.3 eV, the lowest energy that is looked at, so no onset is given. A clear window, in which it stays under 1 just above the plasmon, is looked for only where the plasmon lies under 5 eV.", "At 633 nm, by axis, ε is −14 + 18i along b, −10 + 14i at 38° from c and −0.96 + 20i at 49° from a. Depending on the polarisation, the reflectance runs from 55 to 70%, a contrast of 15 points.", "Between 0.5 and 5 eV, a small sphere of it in water absorbs with its most prominent peak at 2.92 eV, where its cross-section for each volume is 67 μm² per μm³ and ε is −3.2 + 3.6i for the polarisation that absorbs most. The sphere's plasmon needs ε₁ near −3.5 and a small ε₂.", "From 0.97 eV to 1.22 eV the crystal is hyperbolic: ε₁ is negative for one polarisation and positive for another, and in both larger in size than ε₂. The loss matters least at 1.12 eV, where ε is −22 + 21i at 27° from c and 18 + 13i at 38° from a. Its lower end is set by the negative ε₁, and just beyond it ε is −30 + 30i at 28° from c. Its upper end is set by the negative ε₁, and just beyond it ε is −17 + 17i at 26° from c."]}, "run_times": {"this_property": ["r²SCAN single point with independent-particle optics (9 atoms, 288 k-points, 144-point k-mesh for the optics, 138 bands, k·p interpolation between the k-points): 32 s on 16 vCPUs (AMD EPYC)."]}}